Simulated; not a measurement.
{"material": "amorphous Hf₅₁Y₂₃Zr₁₅Si₁₁ oxynitride with 16% N", "family": "amorphous high-κ oxides", "design": {"base": "Hf", "second": "Zr", "second_percent": 15, "third": "Y", "third_percent": 23, "fourth": "Si", "fourth_percent": 11, "nitrogen": 16}, "nominal_atomic_percent": {"Hf": 18.58, "N": 10.17, "O": 53.4, "Si": 4.01, "Y": 8.38, "Zr": 5.46}, "method": "One cell of this glass, which learned potentials quenched from the melt and DFT then relaxed. One cell's values scatter about the glass's. Springs kept the hot anions from pairing. So fast a quench leaves more disorder than a real glass has, and the composition may really crystallise or unmix. VASP then calculated the cells in r²SCAN+rVV10 at one k-point, without spin. A cell counts as relaxed if no force is over 0.15 eV/Å. A learned potential proposes how the ions follow a strain or a field, and directions in which it slides are pinned. That can leave one cell's modulus a fifth too high. The moduli are Voigt's averages, an upper bound. Neighbours are counted within 1.32 times the cation's usual distance to its three nearest anions, and their means are over the cations. The mean bond length averages each kind of bond's median. The formation energy is from the elements' crystals and molecules, whose runs had their own cutoff and k-meshes, with no correction. The electrons' responses are plain r²SCAN's. The spectrum is of independent electrons on a finer mesh, with the empty bands raised by HSE06's shift. Tauc's line is fitted where α is 30,000 to 200,000 per cm, and no gap is given where it ends well below the cells' lowest transitions. The index is at 633 nm, from ε∞ in a finite field, with that spectrum's dispersion.", "check_against_measurements": {"summary": "Against measurements on dense films and bulk glasses of oxides and oxynitrides, this method's mean error, and its root-mean-square error in a change, were: density 1% low and 5% (45 cases); Young's modulus 18% low and 21% (29 cases); index 1% high and 3% (34 cases); dielectric constant κ 3% low and 37% (76 cases); Tauc gap 13% low and 23% (31 cases, and 1 with no value). Over amorphous materials of all sorts, they were 1% high and 2% for 50 bond lengths, and 1% high and 13% for 53 coordination numbers. No formation energy or thermal conductivity was compared.", "properties": {"density": {"bar": "met", "least_change_taken_as_resolved": "12%"}, "Young's modulus": {"bar": "missed, with an error in a change of 21% (23% among films), against a bar of 11% and 64% for predicting no change", "least_change_taken_as_resolved": "26%"}, "refractive index": {"bar": "missed, with an error in a change of 4.1% among films, against a bar of 3.5% and 19% for predicting no change", "least_change_taken_as_resolved": "7%"}, "dielectric constant κ": {"bar": "missed, with an error in a change of 37% (45% among films), against a bar of 15% and 90% for predicting no change", "least_change_taken_as_resolved": "57%"}, "Tauc gap": {"bar": "missed, with an error in a change of 23%, against a bar of 9% and 39% for predicting no change", "least_change_taken_as_resolved": "26%"}, "mean bond length": {"bar": "missed, with an error in a change of 2.7% among films, against a bar of 2% and 22% for predicting no change", "least_change_taken_as_resolved": "4%"}, "mean coordination number": {"bar": "missed, with an error in a change of 13% (15% among films), against a bar of 10% and 69% for predicting no change", "least_change_taken_as_resolved": "17%"}}}, "atoms_in_the_cell": {"Hf": 19, "N": 10, "O": 53, "Si": 4, "Y": 8, "Zr": 5}, "density_g_per_cm3": 7.433, "youngs_modulus_gpa": 134.841, "mean_coordination": 6.083, "mean_bond_length_angstrom": 2.137, "formation_energy_ev_per_atom": -3.342, "static_dielectric_constant": 18.46, "refractive_index": 2.143, "tauc_gap_ev": 4.021, "bulk_modulus_gpa": 136.324, "shear_modulus_gpa": 50.497, "electronic_dielectric_constant": 4.418, "hse06_gap_between_levels_at_gamma_ev": 4.111, "failures": [], "structure_from_the_learned_potential": {"cubic_cell_side_angstrom": 10.857, "positions_angstrom": {"Hf": [[0.015, 10.691, 1.584], [6.036, 5.606, 6.76], [7.592, 10.821, 0.987], [1.204, 9.686, 8.912], [6.919, 3.644, 1.298], [8.527, 5.596, 9.648], [2.471, 6.966, 10.199], [9.106, 2.334, 3.227], [2.943, 8.645, 2.898], [10.82, 7.158, 1.131], [1.071, 4.998, 3.886], [5.189, 5.316, 9.993], [3.292, 4.079, 1.733], [10.664, 6.217, 7.265], [8.718, 9.008, 3.674], [0.95, 4.279, 9.522], [6.42, 3.059, 5.056], [4.687, 5.785, 3.832], [3.168, 8.27, 6.537]], "N": [[5.204, 4.556, 2.232], [2.612, 1.995, 5.814], [10.104, 4.591, 8.536], [2.032, 2.965, 8.34], [7.39, 9.779, 5.218], [2.344, 0.292, 7.946], [8.224, 1.882, 5.184], [3.337, 1.949, 1.494], [2.855, 5.665, 3.181], [8.663, 0.192, 2.906]], "O": [[6.809, 5.841, 8.681], [4.538, 5.088, 8.1], [6.997, 9.114, 10.703], [6.91, 3.646, 7.044], [2.12, 7.801, 1.27], [8.45, 4.319, 2.448], [8.597, 1.799, 8.199], [3.19, 4.86, 10.663], [1.197, 10.743, 10.657], [9.235, 7.099, 8.335], [1.694, 8.026, 4.419], [10.146, 3.78, 4.331], [2.903, 8.382, 8.623], [6.805, 7.393, 6.401], [9.913, 7.551, 4.885], [6.893, 2.522, 3.171], [7.939, 7.202, 3.066], [1.162, 5.282, 5.869], [0.94, 8.174, 6.763], [1.711, 5.915, 8.449], [5.94, 0.958, 1.64], [10.267, 10.062, 8.231], [10.129, 8.86, 2.089], [10.614, 6.056, 2.815], [8.102, 3.587, 10.113], [4.181, 10.835, 10.755], [3.291, 9.829, 5.288], [6.911, 9.46, 2.45], [0.358, 2.561, 10.531], [7.484, 9.599, 7.862], [5.573, 3.309, 10.322], [10.478, 9.924, 5.004], [9.072, 7.035, 0.134], [9.424, 10.754, 10.848], [1.603, 10.196, 2.657], [0.863, 5.64, 0.183], [0.043, 1.656, 6.79], [4.117, 10.393, 2.634], [6.875, 5.133, 4.749], [4.172, 6.701, 5.914], [9.221, 5.432, 6.087], [5.22, 1.149, 7.989], [0.596, 8.106, 10.085], [4.789, 7.652, 2.995], [4.536, 7.156, 10.572], [8.425, 2.026, 1.117], [4.721, 4.252, 5.465], [5.089, 9.304, 7.049], [7.009, 0.817, 9.978], [5.323, 1.315, 5.041], [1.784, 3.399, 3.017], [0.081, 1.511, 2.624], [6.894, 5.564, 0.356]], "Si": [[6.691, 8.975, 6.543], [4.358, 0.606, 1.413], [1.614, 1.719, 7.207], [0.349, 8.495, 5.219]], "Y": [[2.943, 4.361, 6.789], [9.128, 0.128, 6.546], [2.145, 1.338, 3.513], [6.393, 7.553, 1.422], [2.554, 1.507, 10.131], [5.561, 10.063, 9.229], [8.931, 8.87, 9.492], [9.393, 3.31, 6.574]], "Zr": [[8.808, 5.653, 4.043], [9.365, 1.941, 10.112], [6.592, 2.404, 8.781], [6.69, 0.331, 3.772], [3.96, 0.561, 6.405]]}}, "structure_relaxed_by_dft": {"cubic_cell_side_angstrom": 10.813, "positions_angstrom": {"Hf": [[0.085, 10.656, 1.554], [6.032, 5.568, 6.734], [7.583, 10.772, 0.964], [1.205, 9.642, 8.853], [6.861, 3.563, 1.291], [8.486, 5.566, 9.639], [2.479, 6.963, 10.188], [9.052, 2.308, 3.226], [2.978, 8.643, 2.942], [10.785, 7.152, 1.149], [1.038, 4.983, 3.874], [5.171, 5.284, 9.946], [3.237, 4.092, 1.718], [10.6, 6.207, 7.239], [8.664, 8.989, 3.655], [0.959, 4.275, 9.506], [6.382, 3.021, 5.04], [4.684, 5.753, 3.822], [3.157, 8.22, 6.519]], "N": [[5.163, 4.526, 2.199], [2.608, 2.003, 5.776], [10.054, 4.564, 8.524], [2.022, 2.964, 8.297], [7.32, 9.753, 5.175], [2.335, 0.288, 7.89], [8.195, 1.901, 5.182], [3.326, 1.955, 1.476], [2.844, 5.641, 3.179], [8.562, 0.2, 2.902]], "O": [[6.786, 5.818, 8.647], [4.514, 5.086, 8.058], [6.98, 9.056, 10.647], [6.873, 3.613, 7.02], [2.138, 7.79, 1.296], [8.386, 4.282, 2.439], [8.569, 1.786, 8.154], [3.179, 4.854, 10.587], [1.234, 10.707, 10.586], [9.186, 7.065, 8.329], [1.66, 7.982, 4.381], [10.103, 3.782, 4.318], [2.915, 8.356, 8.602], [6.779, 7.352, 6.343], [9.858, 7.508, 4.914], [6.846, 2.484, 3.162], [7.902, 7.18, 3.061], [1.109, 5.259, 5.865], [0.934, 8.17, 6.751], [1.673, 5.926, 8.429], [5.95, 1.04, 1.539], [10.221, 10.041, 8.194], [10.142, 8.855, 2.117], [10.549, 6.043, 2.808], [8.043, 3.546, 10.064], [4.169, 10.742, 10.743], [3.286, 9.748, 5.221], [6.877, 9.413, 2.404], [0.385, 2.545, 10.51], [7.441, 9.545, 7.822], [5.516, 3.27, 10.266], [10.415, 9.897, 4.962], [9.03, 7.01, 0.175], [9.424, 10.704, 0.002], [1.711, 10.2, 2.602], [0.896, 5.614, 0.243], [0.046, 1.634, 6.741], [4.263, 10.415, 2.703], [6.814, 5.097, 4.704], [4.15, 6.667, 5.885], [9.106, 5.411, 6.095], [5.174, 1.117, 7.968], [0.583, 8.088, 10.07], [4.789, 7.628, 2.987], [4.54, 7.134, 10.535], [8.418, 2.005, 1.104], [4.696, 4.222, 5.446], [5.048, 9.236, 7.012], [7.009, 0.781, 9.91], [5.254, 1.311, 4.995], [1.726, 3.397, 2.963], [0.076, 1.472, 2.654], [6.87, 5.506, 0.349]], "Si": [[6.651, 8.932, 6.496], [4.368, 0.63, 1.409], [1.612, 1.719, 7.161], [0.334, 8.469, 5.202]], "Y": [[2.924, 4.368, 6.749], [9.058, 0.14, 6.518], [2.148, 1.385, 3.517], [6.388, 7.497, 1.4], [2.591, 1.514, 10.054], [5.53, 9.968, 9.201], [8.905, 8.842, 9.454], [9.38, 3.297, 6.554]], "Zr": [[8.748, 5.618, 4.037], [9.352, 1.934, 10.058], [6.568, 2.371, 8.74], [6.541, 0.288, 3.701], [3.94, 0.539, 6.369]]}}, "run_times": ["melt and quench on the learned potential PET-MAD-S 1.6 (with VASP's single points, to correct its pressure), 6 runs (96 to 101 atoms): 5,274 to 13,722 s each on 4 vCPUs (AMD EPYC).", "r²SCAN+rVV10 relaxation in VASP, 6 runs (96 to 101 atoms): 282 to 709 s each on 16 vCPUs (AMD EPYC).", "r²SCAN response to a field in VASP, 4 runs (96 to 99 atoms): 1,644 to 2,134 s each on 16 vCPUs (AMD EPYC).", "r²SCAN+rVV10 force constants in VASP, 4 runs (96 to 99 atoms): 471 to 973 s each on 16 vCPUs (AMD EPYC, Intel Xeon).", "r²SCAN+rVV10 elastic constants in VASP, 6 runs (96 to 101 atoms): 1,096 to 2,461 s each on 16 vCPUs (AMD EPYC).", "HSE06 levels in VASP, 4 runs (96 to 99 atoms): 203 to 505 s each on 16 vCPUs (AMD EPYC).", "r²SCAN optical spectrum in VASP, 4 runs (96 to 99 atoms): 551 to 1,313 s each on 16 vCPUs (AMD EPYC, Intel Xeon)."]}